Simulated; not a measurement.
{"formula": "PdCu7", "space_group": "Fm-3m", "property": "plasma frequency and Fermi velocity", "method": {"name": "r²SCAN", "program": "The DFT code and BoltzTraP2 26.3.1", "known_error": "In our tests on 28 metals, its plasma frequencies missed the measured ones by 13% in the median and were mostly too high, most of all in the magnets Fe and FeSn, at 1.7 and 2.6 times the measured."}, "notes": ["BoltzTraP2 interpolated the bands from 84 irreducible k-points. The sums over the Fermi surface are at 300 K, without spin–orbit coupling. The plasma frequency is Drude's, unscreened. All electrons are taken to have one mean free path λ, which isn't calculated. Correlations that make electrons heavier are left out."], "values": {"plasma_frequency_eV": 6.8, "rms_fermi_velocity_1e5_m_per_s": 9.1, "resistivity_times_mean_free_path_1e-16_ohm_m2": 10.4}, "structure": {"cell": {"a": 7.259}, "sites": [["Pd", "4a", 0, 0, 0], ["Cu", "4b", 0.5, 0.5, 0.5], ["Cu", "24d", 0, 0.25, 0.25]], "relaxed_in": "r²SCAN", "starting_structure": "a calculated one from the Alexandria database"}, "ground_state": {"method": "r²SCAN", "program": "dft", "energy_above_hull_meV_per_atom": 6, "magnetic_order": "none"}, "notes_on_the_results": {"notes": ["On their own k-mesh, these sums have 0.26 states per eV and atom at the Fermi level."]}, "run_times": {"this_property": ["r²SCAN single point with band energies, 2 runs (8 atoms, 8×8×8 k-mesh): 9 s (bands at 35 k-points) and 12 s (bands at 84 k-points) on 4 vCPUs (AMD EPYC).", "r²SCAN single point with band energies (8 atoms, 8×8×8 k-mesh, bands at 320 k-points): 12 s on 16 vCPUs (AMD EPYC).", "BoltzTraP2, band interpolation and Boltzmann transport, 2 runs (8 atoms): 9 s (4 bands, 35 irreducible k-points) and 11 s (5 bands, 84 irreducible k-points) on 4 vCPUs (AMD EPYC).", "Together these used 5.9 vCPU-minutes."]}}